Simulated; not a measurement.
{"material": "amorphous Al₇₁B₂₉ oxide", "nominal_atomic_percent": {"Al": 28.4, "B": 11.6, "O": 60.0}, "how_its_cells_were_made": "The learned potential PET-MAD-S 1.6 cooled 6 melts of about 100 atoms (starting temperature 3400 to 3700 K) at 93 to 100 K/ps, with its pressure corrected to DFT's, to 45% of their starting temperature, and then to 300 K in a few ps. VASP, in r²SCAN+rVV10 without spin, then relaxed each glass's atoms and volume at 0 K. Springs kept the hot anions from pairing. So fast a quench leaves more disorder than a real glass has, and the composition may really crystallise or unmix.", "cell": "Number 4 of 6. One cell's values scatter about the glass's.", "atoms_in_the_cell": {"Al": 29, "B": 11, "O": 60}, "structure": {"method": "A learned potential's quench, last relaxed in r²SCAN+rVV10 by our DFT code.", "cubic_cell_side_angstrom": 10.002, "positions_angstrom": {"Al": [[2.95, 8.08, 8.08], [0.74, 6.32, 7.22], [4.63, 3.42, 5.73], [6.9, 6.11, 2.04], [1.33, 0.59, 7.52], [3.99, 5.01, 1.27], [6.72, 8.3, 4.96], [3.38, 5.18, 8.35], [1.94, 7.51, 5.06], [9.63, 6.45, 3.91], [5.12, 2.03, 0.8], [0.6, 8.58, 9.76], [8.74, 3.0, 5.76], [2.07, 4.82, 4.15], [6.74, 1.3, 5.08], [8.18, 7.03, 9.1], [8.08, 2.03, 8.2], [5.54, 7.24, 0.22], [6.32, 4.49, 9.44], [6.98, 3.1, 3.08], [6.94, 5.57, 4.9], [1.66, 3.41, 6.73], [1.27, 1.3, 4.56], [0.87, 9.2, 2.52], [9.93, 4.1, 1.69], [6.02, 9.0, 7.63], [3.96, 9.97, 5.91], [5.54, 6.09, 7.26], [3.89, 2.06, 8.05]], "B": [[3.18, 8.57, 0.89], [8.32, 4.82, 7.33], [7.73, 2.45, 0.78], [0.02, 1.44, 0.83], [8.7, 9.72, 8.02], [3.25, 0.49, 2.31], [2.93, 2.85, 2.77], [4.16, 7.34, 4.34], [1.38, 5.78, 9.9], [8.78, 9.76, 3.56], [8.36, 7.85, 1.7]], "O": [[7.08, 2.85, 9.5], [9.1, 7.82, 0.45], [9.56, 0.81, 7.76], [7.68, 9.77, 4.34], [8.99, 3.55, 7.66], [8.23, 3.51, 1.64], [4.27, 3.75, 7.76], [0.47, 2.54, 5.69], [3.7, 1.83, 2.11], [9.05, 6.02, 7.78], [4.3, 1.71, 6.36], [3.54, 8.49, 4.87], [6.65, 1.87, 1.69], [0.84, 5.93, 5.35], [5.49, 7.28, 4.12], [1.62, 7.82, 6.76], [1.98, 2.6, 3.64], [3.15, 6.38, 4.17], [4.22, 9.24, 7.52], [5.61, 2.57, 4.33], [7.39, 2.07, 6.54], [2.28, 0.2, 3.17], [3.2, 4.19, 2.63], [6.35, 7.56, 6.58], [5.05, 5.75, 9.09], [7.27, 5.76, 0.27], [8.11, 2.36, 4.2], [9.95, 0.42, 3.79], [7.39, 0.13, 8.08], [5.08, 3.78, 0.69], [6.56, 7.91, 8.96], [0.51, 4.9, 3.19], [3.85, 7.97, 9.86], [6.97, 4.99, 7.83], [0.66, 2.53, 1.3], [9.21, 8.51, 8.24], [0.32, 5.22, 0.43], [8.65, 6.56, 2.39], [1.89, 8.24, 1.24], [6.91, 7.89, 1.6], [2.1, 2.13, 7.92], [5.48, 5.03, 5.76], [8.02, 7.01, 4.73], [8.74, 1.54, 0.26], [1.31, 6.92, 9.07], [4.59, 1.3, 9.39], [5.78, 9.82, 5.62], [1.82, 9.41, 8.71], [8.25, 4.71, 5.8], [5.04, 6.3, 1.66], [2.06, 0.38, 5.88], [0.55, 0.17, 0.89], [0.8, 7.87, 3.76], [2.88, 3.93, 5.49], [3.76, 6.6, 7.34], [6.77, 4.85, 3.3], [8.94, 8.98, 2.45], [2.7, 5.27, 0.07], [3.89, 9.57, 1.56], [1.69, 4.86, 7.69]]}}, "density": {"method": "The volume that VASP's r²SCAN+rVV10 gave after the learned potential's quench.", "known_error": "It was 4% from the measured density (root mean square) in 45 oxide glasses and dense films.", "g_per_cm3": 3.09}, "thermal_conductivity": {"method": "Calculated by the harmonic theory of Allen and Feldman, in r²SCAN+rVV10 without spin, by our plane-wave PAW DFT code. That relaxed the cell's atoms again at its volume, to 0.003 eV/Å, and found its force constants by perturbation theory, at 500 eV and Γ. They were interpolated to 4×4×4 wavevectors, with the long-ranged forces of the Born charges. A mode's diffusivity sums its couplings to the others by the heat flux, and we gave that sum's delta function a Gaussian's standard deviation of 1.7 meV, which is four spacings of the lower half of the modes. The modes have Bose–Einstein statistics, and the structure is frozen at every temperature. Anharmonicity, the long free paths of sound waves, any electrons' heat and a film's interfaces are left out.", "known_error": "It usually reads low, and it failed its check on films. For about 55 bulk oxide glasses at room temperature, it gave a median 0.8 of the measured value, and 0.65 to 1.1 for eight in ten. About a quarter of those were measured as diffusivities, which we multiplied by our own heat capacities. For 19 oxide and nitride films the median was 0.8 too, but that range was 0.5 to 1.6, and it predicted the changes between one laboratory's films no better than assuming none. In–Zn and In–Ga–Zn oxides read 0.45 to 0.75, and no oxide of Hf or Zr could be checked. Other temperatures are nearly unchecked, and the cold values can be much lower still, as Si₃N₄'s was at 100 K.", "cautions": ["Some of these results are doubtful; see the notes after them."], "at_300_k_w_per_m_k": 1.32, "along_x_y_and_z_at_300_k_w_per_m_k": [1.34, 1.35, 1.28], "by_temperature_w_per_m_k": {"100 K": 0.49, "150 K": 0.784, "200 K": 1.02, "250 K": 1.19, "300 K": 1.32, "400 K": 1.49, "500 K": 1.59, "600 K": 1.65}, "notes_on_the_results": {"cautions": ["In this cell, halving or doubling the Gaussian changes the value at 100 K by 11%."]}}, "dielectric_response": {"method": "Perturbation theory in r²SCAN+rVV10 by our DFT code, on a shifted 2×2×2 mesh, with the ions' part from the harmonic modes at Γ. One soft mode can dominate that part in a cell.", "known_error": "These weren't themselves checked against measurements. In 356 oxide cells both constants were a median 2% above those of a method in VASP, whose static constant erred by about 25% against measured oxides. That one was 1.6 to 1.8 times too high for five of nine films with much La or Zr, and only 0.4 to 0.6 of the four highest measured constants, those of Nb₂O₅, SrTa₂O₆, LaLuO₃ and a bismuth borate.", "electronic_dielectric_constant": 2.77, "static_dielectric_constant": 7.77, "mean_born_charges_e": {"Al": 2.84, "B": 2.24, "O": -1.78}}, "run_times": ["r²SCAN+rVV10 relaxation, perturbation theory with a field and Allen–Feldman sums in our DFT code (100 atoms): 298 s on 16 vCPUs (AMD EPYC)."]}